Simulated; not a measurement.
{"reaction": "[Mn(H₂O)₆]²⁺ + Cl⁻ ⇌ [MnCl(H₂O)₅]⁺ + H₂O", "what": "Binding of Cl⁻, to give Mn(II) with 1 × chloride, at a net charge of +1", "ligand": {"name": "chloride", "as_a_neutral_molecule": "HCl", "SMILES_without_its_movable_protons,_and_with_its_donors_numbered": "[Cl-:1]"}, "about": "An equilibrium in water at 25 °C and infinite dilution, of the sort that decides what wet etches, cleans and polishes dissolve and keep in solution. A complex here has one central atom, and is given in its lowest form found, with whatever number of bound waters that has. Ions and ligands are crossed to fill series, so many of these species would really precipitate, polymerise or react further, or form too slowly to be seen, and none of that is considered.", "series": ["Binding of Cl⁻, to give M(II) with 1 × chloride, at a net charge of +1", "Binding of L, with a charge of −1, to give Mn(II) with 1 × L, at a net charge of +1", "Binding of Cl⁻, to give Mn(II) with n × chloride, at a net charge of +2 − n"], "method": {"solvent": "There are two models of the water, both inside a continuum. The fuller one gives each solute 12 explicit outer waters, beyond any that are bound to its centre. The other has no outer waters. The continuum has no hydrogen bonds, and hydrates small or highly charged ions too weakly, so without outer waters a reaction that neutralises charge is often too favourable by many powers of ten.", "structures": "The learned potential OrbMol-v2, with a cheap continuum and corrections from DFT, searched the number of bound waters, the donors, the protons' places, the shape and the conformation. The lowest forms were then relaxed in B3LYP-D4 by PySCF, in C-PCM water with SMD's radii, with def2-SVP on H to F, def2-TZVP on heavier atoms (less the main groups' f functions), and diffuse functions on N, chalcogens and halogens. They were ranked by their free energy in ωB97M-V, the main method, less 8 kJ/mol for each bound water, which is our estimate of its gain from outer waters. The lowest was given outer waters, as were any close second and any likely form with one or two more bound waters, which may last only among outer ones. The lowest of those was then taken, by that method and the potential's vibrations, or by DFT's own where those were in doubt. It's used in every method. The model with no outer waters uses the form from which that cluster was begun, which needn't be its own lowest. Except under its clusters, a species is described below as it is with no outer waters.", "outer_waters": "The learned potential searched about 250 arrangements of the outer waters on that form, and B3LYP-D4 relaxed the whole of the likeliest cluster in which the solute keeps its protons and ligands. Its vibrations are from one-sided differences of DFT's forces, less the potential's estimate of their anharmonic error. A solute X has the chemical potential of X(H₂O)₁₂, less that of (H₂O)₁₂ at a twelfth of the liquid's concentration. One minimum so stands for the liquid's many arrangements. Bound waters may come off as it relaxes, which leaves more than 12 outer ones, and those further ones are subtracted at water's own chemical potential. The solute's conformation isn't searched again among the waters, so it may keep an inner hydrogen bond that they would really open. A free ligand, or an ion with only water's ligands, usually has the mean of two or three independent searches. Any CCSD(T) value with outer waters is ωB97M-V's, plus what CCSD(T) changes in the reaction without them, in which each proton is for this counted as H₃O⁺ less H₂O. There is none if a species has another form among the waters.", "free_energies": "All methods share the terms for nuclear motion: a rigid rotor with B3LYP-D4's unscaled harmonic vibrations, from differences of its forces, with Grimme's free-rotor entropy for modes under about 100 cm⁻¹. Small imaginary wavenumbers, which waters' nearly free turns often give, count as real. The terms include the spin's multiplicity and the symmetry number, which for a complex and its clusters is that of its donors on the nearest ideal polyhedron, halved if it's chiral and its ligand isn't. A linear complex has the whole molecule's, if that is larger. Other forms, conformers and orbital degeneracy aren't counted. Solutes are at 1 mol/L, and water is the pure liquid.", "energies": "Final energies are single points by PySCF, in the def2-TZVPD basis with density fitting, in SMD's continuum of water at 25 °C, with SMD18's radii for Br and I and at least 2 Å for each metal. Elements past Kr have def2's scalar-relativistic core potentials, and there is no other relativity, no spin–orbit coupling and no counterpoise correction. The second continuum is C-PCM, with 1.2 times the van der Waals radii (1.32 Å for H, and at least 2.4 Å for metals) and no surface tensions. The values in a vacuum are on the same structures. There most ions with two or more negative charges don't bind their last electrons, which only the basis holds in. Open shells are unrestricted. Several fillings of the centre's open shell were tried where its levels lie close.", "water": "With outer waters, a water molecule's chemical potential is the step from (H₂O)₁₂ to (H₂O)₁₃, by the means of about 16 searches of each. Without them, it's that of one molecule in the continuum, at 55.34 mol/L.", "properties": "Charges, spins and Wiberg's bond orders are of ωB97M-V's orbitals in SMD, in intrinsic atomic orbitals that are built on the free atoms' Hartree–Fock orbitals. The frontier levels are that calculation's too, where the lowest empty one is often a diffuse state, and the dipole is about the centre of mass.", "tests": "Of 464 species that were searched again with twice the starts, 13 came out over 14 kJ/mol lower with outer waters, which is 2.5 powers of ten in a constant, and 13 as much higher. The largest fall was 25 kJ/mol. Of 925 searches of outer waters on ions that had several, 1 ended over 25 kJ/mol above their middle one, or the lower of two. Such a stray is left out, but wouldn't be noticed in a complex with a ligand, which nearly always has only one. In 189 reactions with no outer waters, ωB97M-V/def2-QZVPPD was 2.9 kJ/mol from the main method on average (4.2% of their free energies' mean size). In 189 reactions with no outer waters, ωB97M-V by Psi4 was 0.9 kJ/mol from the main method on average (1.3% of their free energies' mean size).", "runs": "The runs below include those on rival forms, whose warnings needn't apply to the forms that are used."}, "results": [{"model": "with 12 outer waters", "equation": "[Mn(H₂O)₆]²⁺ + Cl⁻ ⇌ [MnCl(H₂O)₅]⁺ + H₂O", "known_error": "Against 553 binding constants that were measured, or follow from measured constants, ωB97M-V's values with 12 outer waters were 2.5 powers of ten off on average (50% of their mean size), with a mean error of +1.8. The other methods' average misses were: PBE0-D3(BJ) 3.3, r²SCAN-D4 2.9, CCSD(T) 2.5 (on 131). Between like-charged cases that differ only in the ion or the ligand, the 2741 changes were off by 67% of their measured mean size, and 92% of the 1754 of a power of ten or more had the right sign. Within one oxidation state, the 2708 changes were off by 67% of their measured mean size, and 92% of the 1736 of a power of ten or more had the right sign. The check of ωB97M-V, whose marks were 2 powers of ten, 50% and 85%, was missed. For the 270 with a ligand that we class, like this one, as binding by one donor, the mean error was +0.3, with a standard deviation of 1.9. For the 137 with this case's charges, the mean error was +1.3, with a standard deviation of 2.0. For the 22 with this ion, the mean error was +1.9, with a standard deviation of 3.3. For the 39 with this ligand, the mean error was −1.0, with a standard deviation of 2.0.", "scatter": "Independent searches of one solute's outer waters scatter by about 6 kJ/mol, which here is a standard deviation of about 1.4 in the value.", "log₁₀ K of binding": {"ωB97M-V": -0.6, "PBE0-D3(BJ)": -0.3, "r²SCAN-D4": -0.3}, "agreement": "The 3 methods agree in sign, and span 0.3. They share the structures and the model of the water, whose errors aren't in that spread."}, {"model": "with no outer waters", "equation": "[Mn(H₂O)₆]²⁺ + Cl⁻ ⇌ [MnCl(H₂O)₅]⁺ + H₂O", "known_error": "Against 553 binding constants that were measured, or follow from measured constants, ωB97M-V's values with no outer waters were 9.3 powers of ten off on average (185% of their mean size), with a mean error of +9.3. The other methods' average misses were: PBE0-D3(BJ) 10.0, r²SCAN-D4 10.1, LC-ωPBE-D3(BJ) 10.4, CCSD(T) 9.1 (on 188). Between like-charged cases that differ only in the ion or the ligand, the 2741 changes were off by 121% of their measured mean size, and 93% of the 1754 of a power of ten or more had the right sign. Within one oxidation state, the 2708 changes were off by 120% of their measured mean size, and 93% of the 1736 of a power of ten or more had the right sign. The check of ωB97M-V, whose marks were 2 powers of ten, 50% and 85%, was missed. For the 270 with a ligand that we class, like this one, as binding by one donor, the mean error was +6.9, with a standard deviation of 5.1. For the 137 with this case's charges, the mean error was +7.7, with a standard deviation of 4.2. For the 22 with this ion, the mean error was +7.7, with a standard deviation of 5.3. For the 39 with this ligand, the mean error was +8.3, with a standard deviation of 4.2.", "log₁₀ K of binding": {"ωB97M-V": 8.4, "PBE0-D3(BJ)": 8.7, "r²SCAN-D4": 9.1, "LC-ωPBE-D3(BJ)": 8.9}, "agreement": "The 4 methods agree in sign, and span 0.7, or 8% of ωB97M-V's value. They share the structures and the model of the water, whose errors aren't in that spread.", "in_another_continuum": {"ωB97M-V in C-PCM": 7.4}}], "free_energy's_parts_kJ_per_mol": {"ωB97M-V energy in a vacuum": -795.3, "ωB97M-V SMD solvation": 752.8, "B3LYP-D4 nuclear motion, with spin and symmetry": -5.6, "total with no outer waters": -48.0, "ωB97M-V change to the model with outer waters": 51.5, "total with 12 outer waters": 3.5}, "species": [{"species": "[Mn(H₂O)₆]²⁺", "spin": "sextet", "spins_tried": ["sextet"], "ωB97M-V_⟨S²⟩": 8.752, "coordination_number": 6, "shape": "octahedral", "bonds_to_the_centre": [{"donor": "H₂O", "B3LYP-D4_lengths_Å": [2.21, 2.212, 2.213, 2.213, 2.215, 2.215], "ωB97M-V_bond_orders": [0.15, 0.15, 0.15, 0.15, 0.15, 0.15]}], "ωB97M-V_charges_e": {"Mn": 1.48, "H₂O, on average": 0.09}, "ωB97M-V_spin_on_the_centre": 4.81, "most_positive_proton": {"on": "O", "ωB97M-V_charge_e": 0.435, "B3LYP-D4_bond_length_Å": 0.971}, "ωB97M-V_levels_eV": {"highest filled": -10.016, "lowest empty": 0.285}, "ωB97M-V_dipole_D": 3.4, "ωB97M-V_SMD_solvation_energy_kJ_per_mol": -900.8, "B3LYP-D4_zero_point_energy_kJ_per_mol": 376.2, "symmetry_number": 24, "searched": {"relaxations by the learned potential": 264, "constitutions ranked by DFT": 10, "forms that DFT began to relax": 6}, "other_forms": [{"form": "[Mn(H₂O)₇]²⁺", "spin": "sextet", "shape": "capped trigonal prismatic", "donors": {"H₂O": 7}, "free_energy_above_it_with_no_outer_waters_kJ_per_mol": {"ωB97M-V": 15.7, "PBE0-D3(BJ)": 20.6, "r²SCAN-D4": 13.2, "LC-ωPBE-D3(BJ)": 22.6}}, {"form": "[Mn(H₂O)₅]²⁺", "spin": "sextet", "shape": "trigonal bipyramidal", "donors": {"H₂O": 5}, "free_energy_above_it_with_no_outer_waters_kJ_per_mol": {"ωB97M-V": 18.7, "PBE0-D3(BJ)": 15.2, "r²SCAN-D4": 19.7, "LC-ωPBE-D3(BJ)": 13.6}}], "forms_compared_with_outer_waters": {"about": "Each is from its own search, and as DFT left it. Their free energies are by ωB97M-V and the learned potential's vibrations, and are unsure by about 10 kJ/mol. ", "forms": [{"form": "[Mn(H₂O)₆]²⁺", "spin": "sextet", "shape": "octahedral", "donors": {"H₂O": 6}, "free_energy_kJ_per_mol": 0}, {"form": "[Mn(H₂O)₇]²⁺", "spin": "sextet", "shape": "capped trigonal prismatic", "donors": {"H₂O": 7}, "free_energy_kJ_per_mol": 14}]}, "its_clusters_with_outer_waters": [{"hydrogen_bonds_given_to_the_outer_waters": 12, "hydrogen_bonds_taken_from_them": 3, "ωB97M-V_charge_on_them_e": 0.6, "B3LYP-D4_bonds_to_the_centre_Å": {"H₂O": [2.188, 2.193, 2.224, 2.242, 2.256, 2.274]}, "ωB97M-V_chemical_potential_less_that_with_no_outer_waters_kJ_per_mol": -12.7}, {"hydrogen_bonds_given_to_the_outer_waters": 12, "hydrogen_bonds_taken_from_them": 4, "ωB97M-V_charge_on_them_e": 0.56, "B3LYP-D4_bonds_to_the_centre_Å": {"H₂O": [2.191, 2.219, 2.229, 2.239, 2.254, 2.256]}, "ωB97M-V_chemical_potential_less_that_with_no_outer_waters_kJ_per_mol": -19.8}]}, {"species": "Cl⁻", "spin": "singlet", "ωB97M-V_most_negative_donor's_charge_e": -1.0, "ωB97M-V_levels_eV": {"highest filled": -8.9, "lowest empty": 2.17}, "ωB97M-V_dipole_D": 0.0, "ωB97M-V_SMD_solvation_energy_kJ_per_mol": -269.7, "B3LYP-D4_zero_point_energy_kJ_per_mol": 0.0, "symmetry_number": 1, "its_clusters_with_outer_waters": [{"hydrogen_bonds_given_to_the_outer_waters": 0, "hydrogen_bonds_taken_from_them": 4, "ωB97M-V_charge_on_them_e": -0.25, "ωB97M-V_chemical_potential_less_that_with_no_outer_waters_kJ_per_mol": -32.2}, {"hydrogen_bonds_given_to_the_outer_waters": 0, "hydrogen_bonds_taken_from_them": 4, "ωB97M-V_charge_on_them_e": -0.27, "ωB97M-V_chemical_potential_less_that_with_no_outer_waters_kJ_per_mol": -30.5}, {"hydrogen_bonds_given_to_the_outer_waters": 0, "hydrogen_bonds_taken_from_them": 4, "ωB97M-V_charge_on_them_e": -0.26, "ωB97M-V_chemical_potential_less_that_with_no_outer_waters_kJ_per_mol": -31.9}]}, {"species": "[MnCl(H₂O)₅]⁺", "spin": "sextet", "spins_tried": ["sextet"], "ωB97M-V_⟨S²⟩": 8.752, "coordination_number": 6, "shape": "octahedral", "opposite_each_other": ["Cl and H₂O", "H₂O and H₂O", "H₂O and H₂O"], "bonds_to_the_centre": [{"donor": "Cl", "B3LYP-D4_lengths_Å": [2.417], "ωB97M-V_bond_orders": [0.31]}, {"donor": "H₂O", "B3LYP-D4_lengths_Å": [2.24, 2.241, 2.243, 2.246, 2.262], "ωB97M-V_bond_orders": [0.14, 0.14, 0.14, 0.14, 0.13]}], "ωB97M-V_charges_e": {"Mn": 1.42, "Cl": -0.8, "H₂O, on average": 0.08}, "ωB97M-V_spin_on_the_centre": 4.8, "most_positive_proton": {"on": "O", "ωB97M-V_charge_e": 0.431, "B3LYP-D4_bond_length_Å": 0.971}, "ωB97M-V_levels_eV": {"highest filled": -9.192, "lowest empty": 0.367}, "ωB97M-V_dipole_D": 15.84, "ωB97M-V_SMD_solvation_energy_kJ_per_mol": -386.9, "B3LYP-D4_zero_point_energy_kJ_per_mol": 315.5, "symmetry_number": 4, "searched": {"relaxations by the learned potential": 264, "constitutions ranked by DFT": 7, "forms that DFT began to relax": 10}, "other_forms": [{"form": "[MnCl(H₂O)₄]⁺", "spin": "sextet", "shape": "trigonal bipyramidal", "donors": {"Cl": 1, "H₂O": 4}, "free_energy_above_it_with_no_outer_waters_kJ_per_mol": {"ωB97M-V": 10.9, "PBE0-D3(BJ)": 6.8, "r²SCAN-D4": 10.5, "LC-ωPBE-D3(BJ)": 5.8}}], "B3LYP-D4_harmonic_wavenumbers_cm⁻¹": "40 51 65 68 73 80 91 97 103 107 112 118 130 151 202 214 268 276 278 296 320 331 338 346 348 465 482 482 499 509 1569 1572 1573 1577 1581 3753 3754 3754 3755 3759 3829 3830 3830 3832 3834", "B3LYP-D4_atoms_Å": "Mn 0.000 0.000 0.000; Cl 1.700 1.705 -0.207; O 0.625 -1.146 -1.820; O -1.516 1.180 -1.163; O -0.743 0.730 1.986; O -1.697 -1.494 0.076; O 1.156 -1.536 1.153; H -0.607 1.672 2.177; H 1.177 -0.673 -2.464; H -2.598 -1.133 0.106; H 0.929 -1.622 2.093; H -1.362 2.138 -1.199; H -2.449 1.079 -0.911; H -0.094 -1.542 -2.339; H 1.142 -2.441 0.801; H -1.680 0.562 2.180; H -1.654 -2.133 0.806", "its_clusters_with_outer_waters": [{"hydrogen_bonds_given_to_the_outer_waters": 9, "hydrogen_bonds_taken_from_them": 4, "ωB97M-V_charge_on_them_e": 0.4, "B3LYP-D4_bonds_to_the_centre_Å": {"Cl": [2.483], "H₂O": [2.209, 2.21, 2.222, 2.299, 2.319]}, "ωB97M-V_chemical_potential_less_that_with_no_outer_waters_kJ_per_mol": -5.4}], "the_first_cluster's_B3LYP-D4_atoms_Å": "Mn 0.000 0.000 0.000; Cl 1.963 1.455 -0.444; O 0.119 -0.986 -1.973; O -1.422 1.614 -0.812; O -0.450 0.987 1.925; O -1.940 -1.235 0.305; O 1.037 -1.734 0.924; H 0.165 0.869 2.687; H -0.074 -0.452 -2.786; H -2.710 -0.636 0.168; H 0.793 -1.874 1.873; H -1.147 2.478 -0.466; H -2.308 1.425 -0.394; H -0.463 -1.774 -2.031; H 0.883 -2.609 0.474; H -1.365 0.944 2.288; H -2.038 -1.558 1.236; O 3.513 0.811 2.261; H 3.742 -0.121 2.031; H 3.064 1.130 1.448; O -2.229 -1.899 2.932; H -1.304 -1.971 3.277; H -2.693 -2.699 3.221; O -3.762 0.769 0.116; H -3.974 1.010 1.036; H -4.438 1.123 -0.510; O 1.405 0.546 3.895; H 1.490 1.093 4.690; H 2.240 0.674 3.363; O 3.798 -1.786 1.343; H 3.939 -2.481 2.003; H 2.832 -1.814 1.148; O 0.667 -4.091 -0.342; H 0.490 -4.820 0.271; H -0.188 -3.927 -0.807; O -1.582 -3.144 -1.551; H -1.918 -2.528 -0.851; H -2.353 -3.505 -2.011; O 0.407 -1.934 3.576; H 0.834 -2.617 4.115; H 0.800 -1.068 3.854; O -3.061 0.727 2.858; H -3.256 1.109 3.727; H -2.913 -0.234 3.020; O -0.443 0.442 -4.222; H -1.264 0.952 -4.029; H -0.673 -0.144 -4.958; O -2.608 1.935 -3.282; H -2.133 1.919 -2.415; H -2.514 2.844 -3.607; O -5.136 1.736 -2.027; H -4.315 1.793 -2.569; H -5.699 1.097 -2.490"}], "run_times": ["a search by a learned potential (OrbMol-v2, with a cheap continuum), with single points by B3LYP-D4 in C-PCM water in PySCF, 3 runs (3 to 22 atoms): 18 to 195 s each on 8 vCPUs (AMD EPYC, Intel Xeon).", "relaxation of the likeliest forms by B3LYP-D4 in C-PCM water, in PySCF, 4 runs (14 to 22 atoms): 229 to 803 s each on 8 vCPUs (AMD EPYC).", "a search by a learned potential (OrbMol-v2, with a cheap continuum), with single points and forces by B3LYP-D4 in C-PCM water in PySCF, 2 runs (17 to 22 atoms): 183 to 303 s each on 8 vCPUs (AMD EPYC).", "relaxation of the likeliest forms by B3LYP-D4 in C-PCM water, in PySCF (3 atoms): 17 s on 4 vCPUs (AMD EPYC).", "vibrations by B3LYP-D4 in C-PCM water, in PySCF (3 atoms): 5 s on 4 vCPUs (AMD EPYC).", "def2-TZVPD single points in PySCF, in four functionals in SMD water, and in ωB97M-V also in C-PCM and a vacuum, 10 runs (1 to 22 atoms): 9 to 790 s each on 4 vCPUs (AMD EPYC, Intel Xeon).", "vibrations by B3LYP-D4 in C-PCM water, in PySCF, 5 runs (14 to 22 atoms): 174 to 562 s each on 16 vCPUs (AMD EPYC).", "a search of outer waters by a learned potential (OrbMol-v2, with a cheap continuum), 8 runs (37 to 58 atoms): 419 to 1,579 s each on 32 vCPUs (AMD EPYC, Intel Xeon).", "relaxation with outer waters by B3LYP-D4 in C-PCM water, in PySCF, 8 runs (37 to 58 atoms): 310 to 1,452 s each on 16 vCPUs (AMD EPYC, Intel Xeon).", "def2-TZVPD single points in PySCF, in three functionals in SMD water, 3 runs (53 to 55 atoms): 1,159 to 1,376 s each on 16 vCPUs (AMD EPYC, Intel Xeon).", "def2-TZVPD single points in PySCF, in three functionals in SMD water, 2 runs (58 atoms): 956 to 980 s each on 32 vCPUs (AMD EPYC, Intel Xeon).", "vibrations with outer waters by B3LYP-D4 in C-PCM water, in PySCF, 12 runs (37 to 55 atoms): 642 to 2,465 s each on 32 vCPUs (AMD EPYC, Intel Xeon).", "single point by B3LYP-D4 in C-PCM water, in PySCF (1 atoms): 11 s on 4 vCPUs (AMD EPYC).", "def2-TZVPD single points in PySCF, in three functionals in SMD water, 3 runs (37 atoms): 535 to 639 s each on 8 vCPUs (AMD EPYC, Intel Xeon)."]}